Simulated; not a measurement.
{"formula": "Fr2NaSb", "space_group": "P6_3/mmc", "property": "electric field gradients and quadrupole couplings", "method": {"name": "r²SCAN+rVV10", "program": "dft", "known_error": "In our tests on 74 crystals, 83 quadrupole couplings of various elements lay typically 10% from the measured ones, and within 25% four times in five, though small ones can be far off."}, "notes": ["The gradients are for atoms at rest. Vzz is the tensor's principal value of largest size. A coupling is the size of eQVzz/h, for the isotope's tabulated quadrupole moment Q (Stone, IAEA, INDC(NDS)-0833, 2021).", "Spin–orbit coupling is left out, which can move the gradients at and beside Sb. In our tests it moved some heavy elements' by next to nothing, and Bi's in Bi₂Se₃ by over half.", "We haven't compared a gradient at Fr with measurement, so the known error doesn't cover it.", "The remaining notes are on the crystal's structure and ground state.", "Nearly all the compounds of Fr from which the hull is built are copies of like elements' compounds, so a missing competing phase is likelier than usual."], "caution": "The crystal's structure or ground state is in some doubt; see the notes after the results.", "structure": {"cell": {"a": 5.767, "c": 13.078}, "sites": [["Fr", "4f", "1/3", "2/3", 0.5891], ["Na", "2b", 0, 0, 0.25], ["Sb", "2c", "1/3", "2/3", 0.25]], "relaxed_in": "r²SCAN+rVV10", "starting_structure": "a guess, made by putting other elements into another crystal's structure, with its cell estimated from like compounds, by learned potentials and a fit to DFT's volumes"}, "values": {"sites": {"Fr": {"Vzz_1e21_V_per_m2": -2.16, "asymmetry": 0.0}, "Na": {"Vzz_1e21_V_per_m2": 1.72, "asymmetry": 0.0, "isotope": "23Na", "quadrupole_coupling_size_MHz": 4.32, "highest_NQR_line_MHz": 2.16}, "Sb": {"Vzz_1e21_V_per_m2": -0.43, "asymmetry": 0.0, "Vzz_axis": "along c", "isotope": "121Sb", "quadrupole_coupling_size_MHz": 5.62, "highest_NQR_line_MHz": 1.69}}}, "ground_state": {"method": "r²SCAN+rVV10", "program": "dft", "energy_above_hull_meV_per_atom": 0, "magnetic_order": "none"}, "notes_on_the_results": {"notes": ["By Löwdin's projections, Sb's p orbital along the axis of Vzz holds 1.59 electrons, and the two across it 1.56 each on average. These counts move charge from anions to cations, so they compare only between sites with like neighbours, and to about 0.03 electron. In our tests an imbalance of under 0.2 electron followed the gradient poorly.", "The remaining notes are on the crystal's structure and ground state.", "In r²SCAN+rVV10, a gap as narrow as this crystal's is often half the real one, or less."]}, "run_times": {"this_property": ["r²SCAN+rVV10 single point with electric field gradients (8 atoms, 147 k-points): 26 s on 4 vCPUs (Intel Xeon).", "r²SCAN+rVV10 single point (8 atoms, 147 k-points): 30 s on 4 vCPUs (Intel Xeon).", "Together these used 3.7 vCPU-minutes."]}}